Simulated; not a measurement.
{"formula": "AgCuInGaSe4", "space_group": "I-4", "property": "relaxed structure and formation energy", "method": {"name": "r²SCAN+rVV10", "program": "dft", "known_error": "On compounds with a large volume per atom in our tests, it missed measured formation enthalpies by 0.06 eV per atom and volumes by 1.7% on average. Its competing phases and elements may have used one too. Put on one zero, their energies agreed within 0.13 meV per atom in nine of ten, but about one magnetic run in fifty ended in another state."}, "notes": ["A learned potential took the relaxation's first steps, and DFT finished it. No distortion of lower symmetry was looked for, except any that an order of spins or orbitals brings, so the crystal may be unstable against one.", "The hull is built from a list of measured and predicted phases of these elements, in the same method. Most of those were relaxed by a learned potential and then loosely by DFT, which in a few left the potential's cell as it was.", "In our tests the cohesive energies of 22 transition metals missed by 0.4 eV per atom on average, and a compound carries its elements' errors in proportion.", "Our list of phases has no other structure of this formula, so none was compared.", "The relaxed crystal is itself among the listed phases, one from the Materials Project.", "r²SCAN+rVV10 puts Cu's and Ag's filled d levels too high, so such a compound's gap is typically 0.6 to 1.1 eV too narrow, and can close."], "caution": "Some of these results are doubtful; see the notes after them.", "values": {"formation_energy_eV_per_atom": -0.525, "energy_above_hull_meV_per_atom": 4, "cohesive_energy_eV_per_atom": 3.5, "band_gap_eV": 0.33, "gap_is_direct": true, "least_direct_gap_eV": 0.33, "density_g_per_cm3": 5.73, "volume_Å3_per_atom": 24.34, "magnetic_order": "none", "dimensions_of_bonding": 3, "is_polar": false, "nearest_neighbours_Å": {"Cu–Se": 2.41, "Ga–Se": 2.42, "In–Se": 2.61, "Ag–Se": 2.62}, "neighbours": {"Ag": "4 Se at 2.62 Å [AgSe₄ tetrahedron, angles 107 to 114°]", "Cu": "4 Se at 2.41 Å [CuSe₄ tetrahedron]", "In": "4 Se at 2.61 Å [InSe₄ tetrahedron, angles 107 to 115°]", "Ga": "4 Se at 2.42 Å [GaSe₄ tetrahedron]", "Se": "1 Cu at 2.41 Å, 1 Ga at 2.42 Å, 1 In at 2.61 Å and 1 Ag at 2.62 Å"}, "lowest_mixture_of_other_formulas": [{"formula": "AgInSe2", "space_group": "I-42d", "share_of_atoms": 0.5, "formation_energy_eV_per_atom": -0.499, "structure_is_from": "the Materials Project"}, {"formula": "CuGaSe2", "space_group": "I-42d", "share_of_atoms": 0.5, "formation_energy_eV_per_atom": -0.561, "structure_is_from": "the Materials Project"}], "energy_above_that_mixture_meV_per_atom": 4}, "structure": {"cell": {"a": 5.872, "c": 11.291}, "sites": [["Ag", "2a", 0, 0, 0], ["Cu", "2c", 0, 0.5, 0.25], ["In", "2d", 0, 0.5, 0.75], ["Ga", "2b", 0, 0, 0.5], ["Se", "8g", 0.22, 0.2497, 0.374]], "relaxed_in": "r²SCAN+rVV10", "before_relaxation": {"source": "a calculated one from the Materials Project", "space_group": "I-4", "cell": {"a": 5.953, "c": 11.559}, "sites": [["Ag", "2a", 0, 0, 0], ["Cu", "2c", 0, 0.5, 0.25], ["In", "2d", 0, 0.5, 0.75], ["Ga", "2b", 0, 0, 0.5], ["Se", "8g", 0.221, 0.2507, 0.3745]]}}, "notes_on_the_results": {"notes": ["With a gap as narrow as this crystal's, r²SCAN+rVV10 can put the wrong valley lowest, as it does in Ge.", "Through its 4 Se, Ag shares corners with 4 Cu, 4 In and 4 Ga. Through its 4 Se, Cu shares corners with 4 Ag, 4 In and 4 Ga. Through its 4 Se, In shares corners with 4 Ag, 4 Cu and 4 Ga. Through its 4 Se, Ga shares corners with 4 Ag, 4 Cu and 4 In.", "The formation energy is relative to fcc Ag, fcc Cu, fcc In, α-Ga and trigonal Se.", "No moments survive from a start with parallel spins.", "The band gap is direct, at Γ."]}, "run_times": {"relaxation_and_ground_state": ["r²SCAN+rVV10 single point, 5 runs (8 atoms): from 8 s (75 k-points, light settings) to 24 s (200 k-points) on 4 vCPUs (AMD EPYC), summing to 73 s.", "r²SCAN+rVV10 relaxation (8 atoms, 5×5×5 k-mesh, 5 steps): 10 s on 16 vCPUs (AMD EPYC).", "r²SCAN+rVV10 single point with band energies (8 atoms, 128 k-points, bands at 97 k-points): 9 s on 16 vCPUs (AMD EPYC).", "r²SCAN+rVV10 single point with band energies, 2 runs (8 atoms, 128 k-points, bands at 3 k-points): 9 to 14 s each on 4 vCPUs (AMD EPYC).", "Together these used 11 vCPU-minutes."]}}